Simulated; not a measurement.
{"material": "amorphous Si₄₁Al₃₀La₂₉ oxynitride with 32% N", "nominal_atomic_percent": {"Al": 12.15, "La": 11.74, "N": 19.04, "O": 40.47, "Si": 16.6}, "how_its_cells_were_made": "The learned potential PET-MAD-S 1.6 cooled 6 melts of about 100 atoms (starting temperature 3700 to 4400 K) at 81 to 96 K/ps, with its pressure corrected to DFT's, to 45% of their starting temperature, and then to 300 K in a few ps. VASP, in r²SCAN+rVV10 without spin, then relaxed each glass's atoms and volume at 0 K. Springs kept the hot anions from pairing. So fast a quench leaves more disorder than a real glass has, and the composition may really crystallise or unmix.", "cell": "Number 4 of 6. One cell's values scatter about the glass's.", "atoms_in_the_cell": {"Al": 13, "La": 12, "N": 19, "O": 41, "Si": 16}, "structure": {"method": "A learned potential's quench, last relaxed in r²SCAN+rVV10 by our DFT code.", "cubic_cell_side_angstrom": 11.026, "positions_angstrom": {"Al": [[8.61, 5.02, 3.39], [4.64, 10.56, 2.79], [0.3, 3.98, 3.8], [8.68, 1.92, 6.7], [2.95, 3.27, 7.33], [10.87, 9.34, 9.48], [8.68, 8.06, 7.52], [5.99, 3.48, 6.9], [10.32, 9.07, 1.39], [7.94, 8.69, 10.52], [2.19, 8.13, 1.91], [10.9, 9.86, 6.43], [5.1, 3.89, 9.65]], "La": [[5.28, 6.98, 8.31], [3.11, 10.82, 7.44], [6.62, 2.76, 1.63], [9.89, 1.05, 3.12], [10.96, 7.55, 4.33], [2.07, 0.89, 0.43], [7.52, 8.26, 2.75], [4.18, 8.24, 4.52], [5.69, 0.15, 10.5], [10.43, 5.73, 0.95], [10.7, 4.78, 8.12], [3.57, 2.44, 4.13]], "N": [[3.74, 5.14, 9.92], [9.93, 3.94, 2.67], [1.41, 6.31, 7.25], [2.53, 6.15, 1.31], [3.97, 8.76, 2.14], [10.56, 10.34, 0.03], [4.42, 4.19, 2.37], [6.4, 9.13, 0.6], [3.4, 10.97, 4.24], [7.84, 3.48, 7.1], [7.09, 4.8, 2.44], [10.57, 1.98, 7.1], [5.3, 6.48, 1.03], [2.37, 1.83, 6.4], [8.38, 6.21, 7.66], [3.99, 7.88, 10.45], [1.52, 8.59, 9.08], [2.24, 3.43, 0.5], [0.55, 0.01, 5.21]], "O": [[7.2, 7.26, 9.75], [5.58, 6.65, 3.69], [0.34, 2.45, 4.58], [4.28, 0.61, 1.4], [2.34, 6.71, 4.66], [1.67, 9.05, 3.54], [9.43, 8.4, 9.09], [8.13, 1.52, 4.95], [3.01, 4.44, 6.0], [8.62, 1.17, 1.02], [0.8, 5.31, 10.06], [3.44, 10.44, 9.83], [1.91, 4.03, 3.12], [9.09, 5.17, 10.05], [5.45, 10.78, 8.14], [0.4, 7.74, 1.86], [0.44, 5.08, 5.2], [5.65, 2.56, 10.58], [1.4, 0.98, 9.07], [6.21, 10.86, 5.72], [8.49, 5.31, 5.12], [1.95, 9.32, 0.57], [8.04, 10.49, 10.1], [4.63, 3.23, 8.01], [9.03, 8.04, 0.73], [6.08, 5.25, 6.52], [7.09, 8.9, 7.36], [1.89, 3.61, 8.66], [9.63, 9.69, 2.91], [1.19, 0.53, 2.65], [5.95, 9.59, 3.56], [10.68, 10.51, 8.07], [3.57, 8.15, 7.31], [9.83, 1.49, 9.68], [1.36, 8.93, 6.47], [6.47, 4.94, 9.26], [5.9, 1.21, 3.39], [9.31, 6.63, 3.07], [5.6, 2.38, 5.6], [7.99, 0.49, 7.47], [9.67, 8.64, 6.17]], "Si": [[2.79, 4.48, 1.8], [1.76, 10.64, 3.92], [5.03, 8.21, 0.91], [1.94, 7.85, 7.58], [1.91, 5.63, 5.77], [5.56, 5.52, 2.48], [2.15, 4.37, 10.11], [2.72, 9.01, 10.22], [6.76, 10.51, 7.22], [7.85, 5.82, 9.29], [6.51, 1.18, 4.89], [3.82, 6.28, 0.17], [0.76, 1.61, 5.89], [10.92, 1.08, 8.53], [7.76, 5.08, 6.5], [9.24, 0.37, 10.77]]}}, "density": {"method": "The volume that VASP's r²SCAN+rVV10 gave after the learned potential's quench.", "known_error": "It was 4% from the measured density (root mean square) in 45 oxide glasses and dense films.", "g_per_cm3": 4.2}, "thermal_conductivity": {"method": "Calculated by the harmonic theory of Allen and Feldman, in r²SCAN+rVV10 without spin, by our plane-wave PAW DFT code. That relaxed the cell's atoms again at its volume, to 0.003 eV/Å, and found its force constants by perturbation theory, at 500 eV and Γ. They were interpolated to 4×4×4 wavevectors, with the long-ranged forces of the Born charges. A mode's diffusivity sums its couplings to the others by the heat flux, and we gave that sum's delta function a Gaussian's standard deviation of 1.4 meV, which is four spacings of the lower half of the modes. The modes have Bose–Einstein statistics, and the structure is frozen at every temperature. Anharmonicity, the long free paths of sound waves, any electrons' heat and a film's interfaces are left out.", "known_error": "It usually reads low, and it failed its check on films. For about 55 bulk oxide glasses at room temperature, it gave a median 0.8 of the measured value, and 0.65 to 1.1 for eight in ten. About a quarter of those were measured as diffusivities, which we multiplied by our own heat capacities. For 19 oxide and nitride films the median was 0.8 too, but that range was 0.5 to 1.6, and it predicted the changes between one laboratory's films no better than assuming none. In–Zn and In–Ga–Zn oxides read 0.45 to 0.75, and no oxide of Hf or Zr could be checked. Other temperatures are nearly unchecked, and the cold values can be much lower still, as Si₃N₄'s was at 100 K.", "at_300_k_w_per_m_k": 0.767, "along_x_y_and_z_at_300_k_w_per_m_k": [0.807, 0.742, 0.754], "by_temperature_w_per_m_k": {"100 K": 0.359, "150 K": 0.511, "200 K": 0.624, "250 K": 0.706, "300 K": 0.767, "400 K": 0.848, "500 K": 0.897, "600 K": 0.927}}, "dielectric_response": {"method": "Perturbation theory in r²SCAN+rVV10 by our DFT code, on a shifted 2×2×2 mesh, with the ions' part from the harmonic modes at Γ. One soft mode can dominate that part in a cell.", "known_error": "These weren't themselves checked against measurements. In 356 oxide cells both constants were a median 2% above those of a method in VASP, whose static constant erred by about 25% against measured oxides. That one was 1.6 to 1.8 times too high for five of nine films with much La or Zr, and only 0.4 to 0.6 of the four highest measured constants, those of Nb₂O₅, SrTa₂O₆, LaLuO₃ and a bismuth borate.", "electronic_dielectric_constant": 3.65, "static_dielectric_constant": 13.3, "mean_born_charges_e": {"Al": 2.73, "La": 4.03, "N": -2.42, "O": -2.11, "Si": 3.04}}, "run_times": ["r²SCAN+rVV10 relaxation, perturbation theory with a field and Allen–Feldman sums in our DFT code (101 atoms): 643 s on 16 vCPUs (AMD EPYC)."]}